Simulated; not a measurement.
{"solid": "RuAl", "about": "A candidate conductor for atomic layer deposition. It was relaxed from a database's structure, with no shaking. No other forms were searched, so this needn't be the lowest or the usual one.", "method": "Plane-wave PAW DFT, with no Hubbard U or spin–orbit coupling. rev-vdW-DF2 made the structures, and the other functionals are single points on those. Each energy had a search for lower electronic states, and is extrapolated to no smearing. optB88-vdW is close kin to rev-vdW-DF2, so their agreement shows little, and RPBE has no dispersion, which leaves layered and molecular crystals strained or unbound. Every functional's thermal terms come from rev-vdW-DF2's harmonic phonons (by phonopy), at a fixed volume, with no electronic, magnetic or configurational entropy. Melting, sublimation and other changes of phase are ignored.", "lab_check": "Against 26 measured enthalpies of formation of silicides and aluminides, the mean absolute error was 0.032 eV an atom (5.9% of the mean size) in rev-vdW-DF2, 0.046 (8.6%) in r²SCAN+rVV10, 0.049 (9.1%) in optB88-vdW and 0.026 (4.8%) in RPBE. In rev-vdW-DF2, 226 differences between them of over 0.1 eV an atom (0.29 on average) were 15% off, and 100% had the right sign. So rev-vdW-DF2 met our pass mark (0.07 eV an atom and 15%, with differences under 50% off and 85% right in sign). Other solids weren't checked.", "formation_in_eV_an_atom": {"from": "solid Ru and solid Al", "static_energy": {"rev-vdW-DF2": -0.629, "r²SCAN+rVV10": -0.699, "optB88-vdW": -0.649, "RPBE": -0.633}, "agreement_on_that": "The methods agree on the sign, and range over 0.07 eV an atom, or 11% of their mean.", "enthalpy_at_298_K": {"rev-vdW-DF2": -0.626, "r²SCAN+rVV10": -0.696, "optB88-vdW": -0.647, "RPBE": -0.63}, "free_energy_at_200_°C": {"rev-vdW-DF2": -0.616, "r²SCAN+rVV10": -0.686, "optB88-vdW": -0.636, "RPBE": -0.62}, "free_energy_at_300_°C": {"rev-vdW-DF2": -0.613, "r²SCAN+rVV10": -0.683, "optB88-vdW": -0.633, "RPBE": -0.617}, "free_energy_at_400_°C": {"rev-vdW-DF2": -0.61, "r²SCAN+rVV10": -0.68, "optB88-vdW": -0.631, "RPBE": -0.614}}, "in_rev-vdW-DF2": {"space_group": "Pm-3m (221)", "volume_in_Å³_an_atom": 13.4, "shortest_distances_in_Å": {"Al–Al": 2.993, "Al–Ru": 2.592, "Ru–Ru": 2.993}, "structure": {"cell": {"a_Å": 2.993, "b_Å": 2.993, "c_Å": 2.993, "alpha": 90.0, "beta": 90.0, "gamma": 90.0}, "fractional_positions": "Al 0.0000 0.0000 0.0000; Ru 0.5000 0.5000 0.5000"}, "phonons": {"atoms_in_the_supercell": 70, "highest_in_cm⁻¹_with_no_LO–TO_splitting": 347, "zero_point_energy_in_eV_an_atom": 0.043, "entropy_at_298_K_in_J/K_a_mole_of_formula_units": 51.6}}, "relaxed_in_each_other_functional": {"r²SCAN+rVV10": {"volume_changes_by_percent": -1.6}, "optB88-vdW": {"volume_changes_by_percent": 0.9}, "RPBE": {"volume_changes_by_percent": 2.9}}, "run_times": ["rev-vdW-DF2 relaxation of a crystal (2 atoms): 4 s on 16 vCPUs (AMD EPYC).", "rev-vdW-DF2 single point, with a search for lower electronic states (2 atoms): 7 s on 16 vCPUs (AMD EPYC).", "r²SCAN+rVV10 single point, with a search for lower electronic states (2 atoms): 12 s on 16 vCPUs (AMD EPYC).", "optB88-vdW single point, with a search for lower electronic states (2 atoms): 8 s on 16 vCPUs (AMD EPYC).", "RPBE single point, with a search for lower electronic states (2 atoms): 7 s on 16 vCPUs (AMD EPYC).", "rev-vdW-DF2 forces for phonopy's finite displacements, in the DFT code (70 atoms): 138 s on 16 vCPUs (AMD EPYC).", "r²SCAN+rVV10 relaxation of a crystal (2 atoms): 4 s on 16 vCPUs (AMD EPYC).", "optB88-vdW relaxation of a crystal (2 atoms): 5 s on 16 vCPUs (AMD EPYC).", "RPBE relaxation of a crystal (2 atoms): 4 s on 16 vCPUs (AMD EPYC)."]}